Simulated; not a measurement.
{"formula": "MgHg2S3", "space_group": "Cmc2_1", "property": "point defect", "of": {"defect": "Hg on S's site", "site_is_one_of": [["S", "4a", 0, 0.1514, 0.3625], ["S", "8b", 0.1608, 0.3306, 0.8799]]}, "method": {"name": "DD-RSH-CAM supercell at one k-point, with the atoms held where r²SCAN+rVV10 left them after a search in PBEsol, and corrected for its size", "program": "VASP 6.6.1, with our DFT code for the band gap and the permittivities, and pydefect 0.10.1 for the correction"}, "notes": ["Charges from +2 to −4 were calculated, in a supercell of 48 atoms whose images lie 9.8 Å apart. There, at one mean-value k-point, away from Γ, VASP relaxed 22 defect structures with PBEsol, and then, with r²SCAN+rVV10, the best at each charge that the defect held. A relaxation stops, often at its first step in the second functional, once it is predicted to gain under 4 meV more in the first or 8 meV in the second, and that gain is counted. One that runs out of steps may have up to 50 meV left. The size correction (after Kumagai and Oba) uses a static permittivity of 12.3 to 14.3 by axis.", "VASP then ran DD-RSH-CAM on six of the defect's structures and on the perfect cell, with the atoms held. Those are the states that were stable in r²SCAN or might become so, and the hybrid hasn't tested any other charge. The valence-band top is the perfect cell's highest level, moved by r²SCAN's step from its k-point to the true top, and the gap of 2.2 eV is DD-RSH-CAM's by our DFT code. These values leave out spin–orbit coupling, which narrows the ground state's gap by 0.03 eV. DD-RSH-CAM's share of exact exchange falls from 100% at short range to 16% at long range, which is the inverse of the crystal's electronic permittivity, and is half way between at 0.4 Å.", "Only the nearest neighbours are listed, so longer bonds may be left out.", "The remaining notes are on the crystal's structure and ground state.", "Without spin–orbit coupling, a narrow gap in r²SCAN+rVV10 of a compound of Sb, Te, Hg or Tl can be too wide as well as too narrow."], "caution": "Some of these results are doubtful; see the notes after them.", "structure": {"cell": {"a": 12.297, "b": 7.113, "c": 6.719}, "sites": [["Mg", "4a", 0, 0.1656, 0], ["Hg", "8b", 0.1652, 0.3282, 0.4989], ["S", "4a", 0, 0.1514, 0.3625], ["S", "8b", 0.1608, 0.3306, 0.8799]], "relaxed_in": "r²SCAN+rVV10", "starting_structure": "a calculated one from the Alexandria database"}, "values": {"host_band_gap_eV": 2.21, "stable_charges": [2, 1, 0], "transition_levels": [{"charges": "+2/+1", "above_valence_band_eV": 2.13, "below_conduction_band_eV": 0.08}, {"charges": "+1/0", "above_valence_band_eV": 2.13, "below_conduction_band_eV": 0.08}]}, "ground_state": {"method": "r²SCAN+rVV10", "program": "our DFT code", "energy_above_hull_meV_per_atom": 53, "magnetic_order": "none"}, "notes_on_the_results": {"notes": ["As the Fermi level rises through the gap, the defect's charge goes from +2 to +1, then 0. (+2/+1) lies 2.13 eV above the valence-band top and 0.08 eV below the conduction-band bottom. (+1/0) lies 2.13 eV above the valence-band top and 0.08 eV below the conduction-band bottom. No negative state was found to be stable in the gap (though the crossing (0/−1) lies only 0.29 eV inside the conduction band).", "Counting from the valence-band top, the study from r²SCAN+rVV10's energies, in HSE06's gap of 1.8 eV, has (+2/0) at 1.53 eV. That puts (+2/0) 0.22 eV below HSE06's conduction-band bottom.", "At a charge of 0, it has 4 Hg at 2.85 to 3.32 Å and 1 Mg at 3.15 Å, where S had 1 Mg at 2.44 Å and 3 Hg at 2.55 Å, and lies 1.2 Å off the site, and 3 Hg atoms have moved 0.9 to 1.1 Å off their sites. At a charge of +1, with one unpaired electron and 45% of the atoms' spin on two Hg, it has 3 Hg at 2.79 to 3.00 Å and 1 Mg at 2.93 Å, where S had 1 Mg at 2.44 Å and 3 Hg at 2.55 Å. At a charge of +2, it has 1 Mg at 3.03 Å and 3 Hg at 3.05 Å, where S had 1 Mg at 2.44 Å and 3 Hg at 2.55 Å.", "It didn't settle on every site, so a lower one may have been missed.", "The charge +1 is stable by only 0.01 eV, which is within this method's error, so it may not be stable at all."], "on_the_method": {"known_error": "This sort of defect wasn't checked systematically, but donors' levels deeper than 0.1 eV were 0.4 eV from measured ones on average, and anion vacancies' 0.2 eV."}}, "run_times": {"this_property": ["Our DFT code, r²SCAN DFPT permittivity and Born charges with their ground state (12 atoms, 96 k-points, 384-point k-mesh for the density and further k-points of its own for the field's response): 2.3 min on 16 vCPUs (AMD EPYC).", "Our DFT code, RPA@r²SCAN dielectric matrix at one q-point with its ground state (12 atoms, 4 k-points, 1,226 empty bands, 150 eV screening cutoff): 59 s on 16 vCPUs (Intel Xeon).", "Our DFT code, DD-RSH-CAM single point (12 atoms, 64 k-points): 3.8 min on 16 vCPUs (AMD EPYC).", "Our DFT code, r²SCAN single point, 2 runs (12 atoms): 12 s (36 k-points) and 14 s (128 k-points) on 4 vCPUs (AMD EPYC).", "Our DFT code, r²SCAN single point with band energies, 2 runs (12 atoms, 36 k-points): 11 s (bands at 4 k-points) and 29 s (bands at 57 k-points) on 4 vCPUs (AMD EPYC).", "Our DFT code, HSE06 single point (12 atoms, 64 k-points): 79 s on 16 vCPUs (AMD EPYC).", "Our DFT code, r²SCAN single point with band energies (12 atoms, 64 k-points, bands at 4 k-points): 18 s on 4 vCPUs (AMD EPYC).", "Our DFT code, r²SCAN DFPT Γ-point phonons, permittivity and Born charges with their ground state (12 atoms, 96 k-points, 288-point k-mesh for the density and further k-points of its own for the field's response): 2.7 min on 16 vCPUs (AMD EPYC).", "pydefect, finite-size charge corrections, 35 runs: 2 to 4 s each on 4 vCPUs, summing to 86 s.", "Its runs, timed or not, include those on the perfect crystal, and the semilocal search for the defect's structures."]}}